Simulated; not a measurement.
{"material": "amorphous Co₅₃B₂₆Fe₂₁", "nominal_atomic_percent": {"B": 26.0, "Co": 53.0, "Fe": 21.0}, "how_its_cells_were_made": "The learned potential PET-OMat-S 1.0 cooled 4 melts of about 100 atoms (starting temperature 2400 to 2800 K) at 67 to 76 K/ps, with its pressure corrected to DFT's, to 45% of their starting temperature, and then to 300 K in a few ps. VASP, in r²SCAN at one k-point, with collinear spin from a ferromagnetic start, then relaxed each glass's atoms and volume at 0 K. So fast a quench leaves more disorder than a real glass has, and the composition may really crystallise or unmix.", "cell": "Number 4 of 4. One cell's values scatter about the glass's.", "atoms_in_the_cell": {"B": 26, "Co": 54, "Fe": 21}, "structure": {"method": "A learned potential's quench, relaxed in r²SCAN by VASP.", "cubic_cell_side_angstrom": 9.897, "positions_angstrom": {"B": [[5.58, 3.0, 3.38], [7.12, 7.28, 1.58], [0.78, 7.79, 0.56], [7.44, 3.57, 6.68], [2.18, 8.99, 4.07], [8.33, 6.81, 0.33], [5.59, 7.78, 4.18], [1.48, 4.99, 9.45], [6.36, 1.12, 0.25], [4.23, 5.56, 0.35], [9.89, 2.55, 4.18], [0.87, 2.24, 8.21], [5.5, 4.63, 4.24], [3.46, 9.18, 7.57], [7.96, 6.83, 6.26], [2.47, 5.16, 6.55], [6.83, 3.87, 9.41], [9.52, 9.84, 5.61], [6.45, 0.65, 6.92], [6.62, 1.69, 4.33], [3.22, 6.12, 1.81], [4.42, 2.79, 7.95], [0.21, 6.48, 3.2], [0.82, 5.81, 6.61], [8.9, 3.82, 1.55], [1.74, 2.14, 1.26]], "Co": [[1.01, 4.16, 7.72], [4.91, 3.69, 9.73], [3.35, 4.9, 8.4], [9.08, 8.57, 9.38], [6.31, 6.15, 3.14], [9.14, 3.71, 5.63], [0.57, 5.79, 1.26], [0.7, 1.94, 6.17], [6.33, 5.85, 0.35], [3.73, 3.62, 4.24], [1.73, 9.28, 6.11], [7.55, 0.42, 8.6], [6.39, 2.43, 8.03], [1.92, 7.61, 2.46], [0.2, 8.33, 4.23], [7.92, 1.55, 5.94], [5.56, 8.91, 7.61], [3.88, 8.61, 9.49], [9.44, 5.96, 5.02], [2.52, 6.72, 0.04], [8.28, 5.63, 2.13], [7.5, 7.14, 8.24], [6.27, 4.94, 7.75], [8.86, 2.79, 7.97], [4.1, 8.81, 3.34], [2.36, 0.95, 7.76], [6.69, 1.54, 2.29], [2.67, 0.5, 0.39], [1.54, 8.8, 8.78], [7.85, 8.96, 6.47], [9.47, 1.99, 2.22], [4.05, 6.39, 3.93], [4.66, 0.99, 9.06], [8.74, 5.28, 7.26], [4.43, 5.33, 6.13], [9.84, 4.33, 3.27], [3.0, 3.14, 6.65], [4.74, 1.22, 3.78], [2.61, 4.31, 1.02], [6.55, 8.8, 2.67], [5.99, 7.18, 6.1], [2.7, 0.55, 2.63], [4.91, 0.14, 1.42], [1.82, 2.73, 3.13], [0.75, 0.72, 4.12], [0.34, 6.51, 8.74], [4.03, 2.38, 1.7], [4.5, 1.04, 6.65], [7.05, 5.13, 5.43], [9.06, 7.9, 2.02], [1.46, 4.16, 5.16], [2.66, 2.69, 9.21], [8.02, 2.38, 0.23], [0.46, 3.36, 0.18]], "Fe": [[2.1, 5.19, 3.2], [4.78, 7.39, 1.53], [6.7, 3.79, 1.61], [7.84, 7.55, 4.26], [4.89, 6.74, 8.5], [1.93, 6.8, 5.03], [8.58, 4.86, 9.56], [4.65, 4.69, 2.25], [9.75, 0.31, 7.63], [9.85, 7.77, 6.71], [2.49, 7.1, 7.45], [6.07, 9.64, 5.04], [5.59, 3.01, 5.73], [0.64, 9.66, 1.92], [8.14, 0.11, 1.14], [2.82, 1.38, 5.05], [0.35, 1.02, 9.78], [3.92, 8.33, 5.64], [6.34, 8.62, 9.87], [8.3, 0.29, 3.78], [7.69, 3.44, 3.79]]}}, "density": {"method": "The volume that VASP's r²SCAN gave after the learned potential's quench.", "known_error": "Against 31 measured amorphous metals it was 3% high on average, and its root-mean-square error in a change was 9%.", "g_per_cm3": 7.94}}